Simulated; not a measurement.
{"formula": "C9H10O4", "space_group": "P1", "property": "Bader charges", "method": {"name": "r²SCAN+rVV10, with Bader's analysis of the density", "program": "our DFT code", "known_error": "In our tests on over 100 crystals, our DFT code's and VASP's mean charges of an element differed by 0.01 e in the median, and by about 0.3 e at most, in perchlorates, where our DFT code's match a calculation with all the electrons."}, "notes": ["Sites are numbered by element in the order of the structure's list, and are given only where an element's atoms differ by 0.05 e or more.", "A Bader charge is not an oxidation state: in a salt it's usually smaller, and in an alloy it also counts how the atoms share the space.", "Our own script averages the atoms' charges, and gives any maximum of the density on a bond between two like atoms of a non-metal or metalloid to those atoms.", "The remaining notes are on the crystal's structure and ground state.", "In a crystal of molecules, the gap in r²SCAN+rVV10 was typically 35 to 45% narrower than by G₀W₀ in our tests."], "structure": {"cell": {"a": 4.242, "b": 5.537, "c": 8.645, "alpha": 80.73, "beta": 79.02, "gamma": 84.37}, "sites": [["C", "1a", 0, 0, 0], ["C", "1a", 0.0336, 0.2021, 0.222], ["C", "1a", 0.1836, 0.7964, 0.0626], ["C", "1a", 0.2179, -0.0003, 0.2849], ["C", "1a", 0.2884, 0.7953, 0.2044], ["C", "1a", 0.3471, 0.0117, 0.4285], ["C", "1a", 0.6198, 0.7966, 0.6275], ["C", "1a", 0.7821, 0.547, 0.6664], ["C", "1a", 0.9226, 0.2027, 0.0817], ["H", "1a", 0.2402, 0.641, -0.0022], ["H", "1a", 0.4293, 0.6374, 0.2532], ["H", "1a", 0.4348, 0.8451, 0.7259], ["H", "1a", 0.4767, 0.3076, 0.6497], ["H", "1a", 0.7965, 0.9349, 0.5981], ["H", "1a", 0.7666, 0.1363, 0.8273], ["H", "1a", 0.7746, 0.358, 0.0346], ["H", "1a", 0.9395, 0.4918, 0.5605], ["H", "1a", 0.9313, 0.5573, 0.7547], ["H", "1a", 0.9771, 0.3589, 0.2854], ["O", "1a", 0.3443, 0.1998, 0.487], ["O", "1a", 0.472, 0.7947, 0.4907], ["O", "1a", 0.5579, 0.3647, 0.7353], ["O", "1a", 0.9058, 0.9895, 0.8623]], "relaxed_in": "r²SCAN+rVV10", "starting_structure": "a measured one from the Crystallography Open Database"}, "values": {"mean_charges_e": {"C": 0.33, "H": 0.18, "O": -1.21}, "charges_of_unlike_sites_e": {"C1": 0.59, "C2": -0.03, "C3": -0.02, "C4": 0.0, "C5": -0.03, "C6": 1.58, "C7": 0.43, "C8": 0.49, "C9": -0.02, "H1": 0.07, "H2": 0.09, "H3": 0.08, "H4": 0.63, "H5": 0.06, "H6": 0.64, "H7": 0.05, "H8": 0.07, "H9": 0.05, "H10": 0.08, "O1": -1.25, "O2": -1.16, "O3": -1.18, "O4": -1.23}, "mean_basin_volumes_Å3": {"C": 9.1, "H": 5.3, "O": 15.5}}, "ground_state": {"method": "r²SCAN+rVV10", "program": "our DFT code", "energy_above_hull_meV_per_atom": 188, "magnetic_order": "none"}, "notes_on_the_results": {"notes": ["The remaining notes are on the crystal's structure and ground state.", "Its volume ends 7% smaller than in the measured structure from which it began. The calculation leaves out thermal and zero-point expansion."]}, "run_times": {"this_property": ["Our DFT code, r²SCAN+rVV10 single point with Bader charges (23 atoms, 216 k-points): 19 s on 16 vCPUs (AMD EPYC)."]}}